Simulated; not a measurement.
{"formula": "CdPdPt2O6", "space_group": "Cmmm", "property": "effective masses", "method": {"name": "r²SCAN without spin–orbit coupling or phonons, as the bare bands' conductivity masses, averaged over each edge's carriers at 300 K", "program": "The DFT code and BoltzTraP2 26.3.1"}, "notes": ["A carrier's mass is the harmonic mean over directions.", "The distance to the next band is the least at one k-point, among the states within 0.1 eV of the edge.", "Coordinates of k are in the reciprocal axes of the conventional cell.", "The remaining notes are on the crystal's structure and ground state.", "The gap of an oxide of Zn, Cd, In or tetravalent Sn in r²SCAN is often half the real one."], "caution": "Some of these results are doubtful; see the notes after them.", "values": {"electron_mass_mₑ": 3.5, "electron_masses_by_direction_mₑ": {"along c": 2.4, "along b": 3.6, "along a": 5.8}, "electron_density_of_states_mass_mₑ": 5.5, "effective_density_of_conduction_states_at_300_K_per_cm3": 3.2e+20, "conduction_bottom_at": "near k = (0, 0.67, 0.5)", "distance_to_the_next_conduction_band_eV": 0.29, "hole_mass_mₑ": 1.3, "hole_masses_by_direction_mₑ": {"along c": 1.0, "along a": 1.2, "along b": 1.9}, "hole_density_of_states_mass_mₑ": 1.4, "effective_density_of_valence_states_at_300_K_per_cm3": 4.2e+19, "valence_top_at": "Γ", "distance_to_the_next_valence_band_eV": 1.11}, "structure": {"cell": {"a": 7.217, "b": 10.22, "c": 3.168}, "sites": [["Cd", "2a", 0, 0, 0], ["Pd", "2b", 0.5, 0, 0], ["Pt", "4f", 0.25, 0.25, 0.5], ["O", "4j", 0, 0.1628, 0.5], ["O", "8p", 0.2065, 0.37, 0]], "relaxed_in": "r²SCAN", "starting_structure": "a calculated one from the Open Quantum Materials Database"}, "ground_state": {"method": "r²SCAN", "program": "dft", "energy_above_hull_meV_per_atom": 0, "magnetic_order": "none"}, "notes_on_the_results": {"notes": ["HSE06 puts the conduction bottom at zone-boundary point k = (0, 1, 0.5), so the electrons' masses may differ from these.", "HSE06 puts the valence top at zone-boundary point k = (0, 1, 0.5), so the holes' masses may differ from these.", "The gap of these bands, 0.77 eV, is well under HSE06's with spin–orbit coupling, 2.03, so their edges may be other states than the real ones, or have other shapes."], "on_the_method": {"known_error": "We have no test on bands as narrow as its electrons', whose masses depend strongly on the functional, and whose real carriers often hop as small polarons."}}, "run_times": {"this_property": ["r²SCAN single point with band energies, 2 runs (10 atoms, 180 k-points): 10 s (bands at 1 k-point) and 13 s (bands at 80 k-points) on 4 vCPUs (Intel Xeon).", "r²SCAN single point with band energies, 4 runs (10 atoms, 180 k-points): from 10 s (bands at 253 k-points) to 35 s (bands at 320 k-points) on 16 vCPUs (Intel Xeon), summing to 74 s.", "BoltzTraP2, band interpolation and Boltzmann transport (10 atoms, 3 bands, 583 irreducible k-points): 5 s on 4 vCPUs (Intel Xeon).", "Together these used 22 vCPU-minutes."]}}